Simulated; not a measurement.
{"fragment": "SiH2I2", "formula": "SiH2I2", "face": "ScSi(010)", "about": "Part of a network of reactions for the thermal atomic layer deposition of ScSi on itself. The slab was cut from the crystal at rev-vdW-DF2's lattice (a = 3.975, b = 9.870, c = 3.658 Å), and is 7.6 Å thick, with its lowest 50% of atoms held and Sc and Si outermost. In rev-vdW-DF2 it had the lowest surface energy of 26 endings of 9 low-index faces that aren't polar, each in its smallest cell, at chemical potentials midway between those of the film's equilibria with its two neighbouring solids. In rev-vdW-DF2's tests of this slab with Cl, CO and an adatom, a finer k-mesh than the energies' moved an energy of adsorption by up to 0.01 eV (0.6%), a wider cell (where the site was the same) by 0.007 eV (0.3%), and more held layers by 0.02 eV (1.1%), where the percentages are of those energies' mean size. Its low work function can bring the program's warning of density in the vacuum, but 7.5 Å more vacuum moved the energies of HN(CH₃)₂, CH₃ and Br by at most 0.001 eV (0.1% of their binding).", "method": "Plane-wave PAW DFT. rev-vdW-DF2 made the structures and vibrations, from starts that learned potentials proposed, and r²SCAN+rVV10, optB88-vdW and RPBE are single points on those structures. optB88-vdW is close kin to rev-vdW-DF2, so their agreement shows little, and RPBE has no dispersion, so it binds large fragments too weakly. A star marks what is adsorbed. Each fragment is alone in its cell on a clean face, where a film that grows is crowded and rough. Energies are electronic, with no zero-point energy unless they say so. The slab is Sc32Si32, with its lowest 32 atoms held, in a cell of 1.16 nm² by 25 Å, with a dipole correction. Its k-mesh is 2×2 shifted for structures and 3×3 for energies, which are extrapolated from a Gaussian smearing of 0.2 eV. Each energy had a search for lower electronic states. rev-vdW-DF2's also tested for a magnet, and the other methods have spin only where it found one. Free molecules and solids were relaxed in rev-vdW-DF2 too, in cells and meshes of their own, and each method has one cutoff for them and the slab. Atoms count as bonded within 1.22 times the sum of their covalent radii plus 0.1 Å, and hollows of different stacking aren't told apart. Wavenumbers are with the slab held still, so by the reduced mass the stretch of a bond to one of its atoms is too low, by up to about half where that atom is much the lighter.", "search": "The learned potential PET-MAD relaxed 112 starts, which were made by bringing the free molecule down onto the face, and as that could put its centre on the slab, 48 more that were docked. It then tried 64 changes to the lowest. Another learned potential relaxed 144 more starts. DFT relaxed 4 of the proposed structures.", "known_errors": ["Against 9 binding energies of H, O and small molecules on Ru, Rh and Ir, derived from measurements, the mean absolute error was 0.33 eV (29% of the mean size) in rev-vdW-DF2, 0.49 (43%) in r²SCAN+rVV10, 0.33 (29%) in optB88-vdW and 0.29 (25%) in RPBE. In rev-vdW-DF2, all of them were too strong. RPBE's error is mostly that of NH₃ and two alkanes, which it binds too weakly or not at all. In rev-vdW-DF2, 7 differences between them of over 0.2 eV (0.61 on average) were 25% off, and 100% had the right sign. So rev-vdW-DF2 missed our pass mark (0.2 eV and 25%, with differences under 50% off and 85% right in sign). Trends between faces are barely tested. No measured case had a halogen, a precursor or a large ligand, or was on Mo or a compound.", "A random 75 early fragments were searched again, about three times as hard and from another seed. In rev-vdW-DF2 that found a state over 0.1 eV lower (3% of a mean formation energy) in 6 of them, by at most 0.8 eV. The larger ones among them had had about 50 to 65 starts on PET-MAD, where later ones have 112."], "first_starts_that_became_something_else_on_PET-MAD": {"SiH2* + 2 I*": 53, "SiH2I* + I*": 25, "SiH* + H* + 2 I*": 1}, "adsorption_energy_eV": {"reaction": "SiH2I2(g) → SiH2I2*", "rev-vdW-DF2": -3.23, "r²SCAN+rVV10": -3.31, "optB88-vdW": -3.42, "RPBE": -2.25, "range": "1.17 eV, 38% of their mean size (0.19 eV without RPBE)", "signs": "agree"}, "formation_energy_eV": {"reaction": "2 HI(g) + SiH4(g) → SiH2I2* + 2 H2(g)", "rev-vdW-DF2": -4.57, "r²SCAN+rVV10": -4.71, "optB88-vdW": -4.79, "RPBE": -3.48, "range": "1.31 eV, 30% of their mean size (0.22 eV without RPBE)", "signs": "agree"}, "desorption": {"about": "Whole, by detailed balance with an ideal gas, assuming that every collision sticks with no barrier, on 15 sites a nm². It may react sooner. The adsorbate's atoms vibrate harmonically on a rigid slab, with imaginary modes and those under 50 cm⁻¹ raised to that, which understates the entropy of what is loosely bound.", "°C": [200, 300, 400], "rev-vdW-DF2_zero_point_change_on_adsorbing_eV": -0.04, "free_energy_of_adsorption_at_10_Pa_eV": {"rev-vdW-DF2": [-1.98, -1.72, -1.47], "r²SCAN+rVV10": [-2.06, -1.8, -1.55], "optB88-vdW": [-2.17, -1.92, -1.66], "RPBE": [-1.0, -0.74, -0.49]}, "log10_rate_constant_per_s": {"rev-vdW-DF2": [-17.4, -11.5, -7.4], "r²SCAN+rVV10": [-18.2, -12.2, -8.0], "optB88-vdW": [-19.5, -13.2, -8.9], "RPBE": [-7.0, -2.9, -0.1], "range": [12.5, 10.3, 8.8], "range_without_RPBE": [2.1, 1.7, 1.5]}}, "in_rev-vdW-DF2": {"bonded": "I to 1 Sc (×2); Si to 1 Sc; H to 1 Sc (×2)", "bonds_to_the_slab_Å": {"I1–Sc(s)": [2.84], "Si2–Sc(s)": [2.98], "H3–Sc(s)": [2.14], "H4–Sc(s)": [2.14], "I5–Sc(s)": [2.84]}, "own_bonds_Å": {"I1–Si2": 2.99, "Si2–H3": 1.59, "Si2–H4": 1.59, "Si2–I5": 2.98}, "bader_charge_e": -1.39, "bader_charges_e": {"I1": -0.59, "Si2": 1.15, "H3": -0.68, "H4": -0.68, "I5": -0.58}, "work_function_eV": {"clean": 2.93, "with_it": 4.25}, "d_band_centre_of_the_bonded_atoms_when_clean_eV": 1.38, "largest_move_of_a_slab_atom_Å": 0.2, "wavenumbers_cm-1": "21 25 25 71 80 90 105 119 212 625 676 721 1118 1672 1675", "poses_and_their_eV_above_it_on_the_structures_mesh": [["I to 1 Sc (×2); Si to 1 Sc; H to 1 Sc (×2)", 0.0], ["I to 2 Sc (×2); H to 1 Sc (×2)", 0.04]], "structure_Å": "I1 0.00 0.00 2.90; Si2 -2.02 -2.19 3.19; H3 -1.21 -2.93 2.04; H4 -2.83 -1.44 2.04; I5 -4.02 -4.37 2.90; Sc(s) 0.45 0.49 0.14; Sc(s) -2.01 -2.18 0.20; Sc(s) -4.47 -4.85 0.14"}, "doubts": ["Some of these results are doubtful; see the notes after them."], "notes_on_the_results": {"doubts": ["In DFT 2 of its 4 starts didn't stay whole, and the lowest of those became SiH2I* + I*, so this minimum may be a high and short-lived one, whose energy is no guide to how strongly the face binds it."]}, "run_times": ["a search for a fragment's poses with the learned potential PET-MAD (69 atoms): 514 s on 16 vCPUs (Intel Xeon).", "relaxations with a learned potential, and not DFT (69 atoms): 38 s on one shared H100.", "rev-vdW-DF2 relaxation of a slab, 5 runs (64 to 69 atoms): 66 to 530 s each on 16 vCPUs (AMD EPYC, Intel Xeon).", "rev-vdW-DF2 single point on a slab, with a search for lower electronic states, 4 runs (64 to 69 atoms): 26 to 249 s each on 16 vCPUs (AMD EPYC, Intel Xeon).", "r²SCAN+rVV10 single point on a slab, with a search for lower electronic states, 2 runs (64 to 69 atoms): 99 to 223 s each on 16 vCPUs (AMD EPYC, Intel Xeon).", "optB88-vdW single point on a slab, with a search for lower electronic states, 2 runs (64 to 69 atoms): 34 to 39 s each on 16 vCPUs (AMD EPYC).", "RPBE single point on a slab, with a search for lower electronic states, 2 runs (64 to 69 atoms): 29 to 48 s each on 16 vCPUs (AMD EPYC, Intel Xeon).", "rev-vdW-DF2 force constants of an adsorbate by finite differences in the DFT code (69 atoms): 473 s on 16 vCPUs (AMD EPYC)."]}